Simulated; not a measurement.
{"formula": "La2WO6", "space_group": "Pmn2_1", "property": "point defect", "of": {"defect": "Cl on O's site", "site": ["O", "2a", 0, 0.4482, 0.5373]}, "method": {"name": "r²SCAN supercell at one k-point, searched from several starting structures in PBEsol, relaxed in VASP, given its energies by single points in our DFT code, corrected for its size, and set against HSE06's band edges", "program": "VASP 6.6.1 for the supercells' structures, with our DFT code for their energies, our DFT code for the band edges and the permittivity, and pydefect 0.10.1 for the correction", "known_error": "Twenty donors' levels were 0.15 eV from measured ones on average, but the seven deeper than 0.1 eV were 0.4 off and the worst 1.4; formation energies were 0.5 eV off for Schottky and Frenkel pairs, nearly all in halides, and a like calculation of neutral oxygen vacancies was 0.8 eV off. All those tests but the oxygen vacancies' had VASP's energies for the supercells, and not our DFT code's. The cells weren't relaxed again in our DFT code, which would usually change the energies only slightly. A capture's relaxation and emission peak are more sensitive to that."}, "notes": ["Only the nearest neighbours are listed, so longer bonds may be left out. In such a compound of W, HSE06's gap may be too wide as well as too narrow, and the levels' depths err with it. The edges' error also passes into the formation energies of charged states, and of those with a shallow or localised carrier.", "The remaining notes are on the crystal's structure and ground state.", "A real form can lie above another if it is made at high pressure or temperature. DFT can also misrank two forms, as r²SCAN puts rutile above anatase, and hcp Co above bcc.", "In a wide-gap oxide of Ti, V, Nb, Ta, Mo or W, the gap in r²SCAN is typically 0 to 15% below the measured edge of absorption, by our tests."], "caution": "Some of these results are doubtful; see the notes after them.", "values": {"host_band_gap_eV": 4.34, "stable_charges": [1, 0], "further_charges_may_be_stable": true, "transition_levels": [{"charges": "+1/0", "above_valence_band_eV": 3.32, "below_conduction_band_eV": 1.02, "kind": "electron localised at the defect"}], "formation_energy_with_fermi_level_at_valence_band_top_eV": {"+1": -1.86, "0": 1.46}, "formation_energy_with_fermi_level_in_mid_gap_eV": 0.31, "growth_for_these_energies": {"favours_the_defect": "most", "chemical_potentials_from_elements_at_0_K_eV": {"Cl": -2.6, "O": -3.35}, "in_equilibrium_with": ["elemental W", "solid La₃WO₆Cl₃ from the Materials Project"]}, "unpaired_electrons": {"+1": 0, "0": 1}, "capture_of_a_carrier": {"charge_before": 0, "captures": "hole", "zero_phonon_line_eV": 3.32, "relaxation_energy_eV": 0.96, "mean_phonon_energy_meV": 68, "huang_rhys_factor": 14.0, "classical_barrier_to_nonradiative_capture_eV": 1.46, "emission_peak_if_radiative_eV": 2.37, "emission_width_at_300_K_eV": 0.65}}, "structure": {"cell": {"a": 16.578, "b": 8.89, "c": 5.529}, "sites": [["La", "2a", 0, 0.0371, 0], ["La", "2a", 0, 0.7106, 0.4158], ["La", "4b", 0.1598, 0.0059, 0.5065], ["La", "4b", 0.1811, 0.3411, 0.0371], ["W", "2a", 0, 0.2492, 0.5205], ["W", "4b", 0.1682, 0.7299, 0.989], ["O", "2a", 0, 0.0077, 0.5414], ["O", "2a", 0, 0.4482, 0.5373], ["O", "4b", 0.0794, 0.2117, 0.2743], ["O", "4b", 0.0837, 0.2139, 0.7565], ["O", "4b", 0.0957, 0.874, 0.17], ["O", "4b", 0.0996, 0.7709, 0.7283], ["O", "4b", 0.1108, 0.5828, 0.1494], ["O", "4b", 0.2296, 0.572, 0.8593], ["O", "4b", 0.2416, 0.798, 0.231], ["O", "4b", 0.2449, 0.8608, 0.7701]], "relaxed_in": "r²SCAN", "starting_structure": "a measured one from the Crystallography Open Database"}, "ground_state": {"method": "r²SCAN", "program": "our DFT code", "energy_above_hull_meV_per_atom": 7, "magnetic_order": "none"}, "notes_on_the_results": {"notes": ["Charges from +1 to −1 were calculated, in a supercell of 108 atoms whose images lie 10.5 Å apart. There, at one mean-value k-point, away from Γ, VASP relaxed eleven defect structures with PBEsol, and then, with r²SCAN, the best at each charge that the defect held. A relaxation stops, often at its first step in the second functional, once it is predicted to gain under 4 meV more in the first or 8 meV in the second, and that gain is counted. One that runs out of steps may have up to 50 meV left. The size correction (after Kumagai and Oba) uses a static permittivity of 18 to 25 by axis. Of three sites it is on the one that is lowest at a charge of +1, by 0.12 and 0.28 eV in PBEsol. Its other charges were started only there, and on another site its levels may differ. Of the ten sites that O has, only three were calculated.", "Aligned by the mean electrostatic potential, HSE06's valence-band top lies 0.70 eV below r²SCAN's, and its conduction-band bottom 0.43 eV above r²SCAN's, whose gap is 3.21 eV with the supercell's settings. These values leave out spin–orbit coupling, which narrows the ground state's gap by 0.04 eV. Unless it is said below, a deep level stays put while those edges move, so its depth changes by that edge's shift.", "The formation energies and levels are from single points in our DFT code with r²SCAN, at the same k-point, on the structures that VASP relaxed: the perfect cell's and the defect's at charges of +1, 0 and −1, and also as the trapped electron distorts it. The elements' energies are our DFT code's too, as the chemical potentials are. The structures, the spins, the orbitals that decide which states count and the relaxation that follows a capture are VASP's. So are r²SCAN's own gap and band edges above, and the energy by which the perfect crystal traps a carrier, which therefore compares only roughly with the energies here.", "At the level (+1/0) the electron is localised on a single W (one with 1 Cl and 5 O neighbours). Its energy is taken from the orbital that it fills, in the distorted cell with that orbital empty, since r²SCAN would spread it out, and moves with the conduction-band bottom from r²SCAN to HSE06. It isn't known whether the defect can turn negative, since no starting structure put a second electron into the first one's distortion.", "At a charge of +1, it has 1 W at 2.48 Å, 1 La at 2.82 Å and 2 O at 2.87 Å, where O had 1 W at 1.77 Å, 1 La at 2.43 Å and 2 O at 2.78 Å, and lies 0.9 Å off the site. At a charge of 0 the defect has the localised electron. 71% of its orbital is on one W, with 15% in all on two O nearby. The W's 5 bonds to O, of 1.82 to 2.01 Å, lengthen by between 0.00 and 0.12 Å, and its bond to Cl, of 2.48 Å, hardly changes.", "At a charge of 0 the defect can capture a hole from the valence-band top, which frees 3.32 eV. The atoms then move, by 3.7 amu^½ Å in mass-weighted distance, and give 0.96 eV to phonons, so the emission peaks at 2.37 eV. Of that relaxation, 0.27 eV is the correction for the cell's size, mostly for the ions' polarisation beyond it. The motion and its forces are only those within the cell. By the forces that set off that motion, the phonons' mean energy is 68 meV, and so the Huang–Rhys factor is 14. That makes the band 0.60 eV wide at half its height in the cold, and 0.65 eV at 300 K. The two states' parabolas cross 1.5 eV up, which is the classical barrier to capture without light. Any error in HSE06's gap passes into these energies. Stiff modes rule the phonons' mean energy, so the Huang–Rhys factor is a lower bound. The hole is taken from its band's edge, though by this method it first traps itself in this crystal, by 0.93 eV, which would lower the zero-phonon line by as much. In our tests in GaN, this method's emission peaks were 0.15 to 0.9 eV too low.", "At a charge of −1 the extra electrons spread widely from each of the search's usual starting structures that settled in PBEsol, whose conduction band lies too low. So three distorted starting structures were relaxed again at a k-point where that band lies 0.16 eV higher. None gave a settled structure with those electrons localised in the gap. A DX centre isn't ruled out.", "By this method an electron also traps itself in the perfect crystal, by 0.62 eV, so no more than the rest of its depth binds it to the defect.", "Cl₂ and O₂ are taken as no richer than at 1000 K and 1 bar, and all else is at 0 K. With the Fermi level less than 1.86 eV above the valence-band top its energy is below zero, so it would form until it had pushed the Fermi level back.", "The remaining notes are on the crystal's structure and ground state.", "The crystal lies 7 meV per atom above another structure of this formula, one from the Materials Project in space group P2_12_12_1."]}, "run_times": {"this_property": ["Our DFT code, r²SCAN single point, 6 runs: from 43 s (54 atoms, 12 k-points) to 2.5 min (108 atoms, 1 k-point, charged cell) on 4 vCPUs, summing to 9.9 min.", "Our DFT code, HSE06 single point with band energies (54 atoms, 8 k-points, bands at 2 k-points): 6.3 min on 32 vCPUs (AMD EPYC).", "Our DFT code, r²SCAN single point with band energies (54 atoms, 30 k-points, bands at 4 k-points): 30 s on 16 vCPUs (AMD EPYC).", "Our DFT code, r²SCAN single point with band energies (54 atoms, 30 k-points, bands at 12 k-points): 2.1 min on 4 vCPUs (Intel Xeon).", "Our DFT code, r²SCAN DFPT Γ-point phonons, permittivity and Born charges with their ground state (54 atoms, 12 k-points, further k-points of its own for the field's response): 8.0 min on 16 vCPUs (AMD EPYC).", "pydefect, finite-size charge corrections, 14 runs: 2 to 8 s each on 4 vCPUs, summing to 48 s.", "Its runs, timed or not, include those on the perfect crystal, and any on an element, but not those behind its hull of competing phases."]}}